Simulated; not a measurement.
{"formula": "MgCdTe2", "space_group": "I-42d", "property": "point defect", "of": {"defect": "Li on Mg's site"}, "method": {"name": "DD-RSH-CAM supercell at one k-point, with the atoms held where r²SCAN+rVV10 left them after a search in PBEsol, and corrected for its size", "program": "VASP 6.6.1, with our DFT code for the band gap and the permittivities, and pydefect 0.10.1 for the correction", "known_error": "Four deep acceptors' levels were 0.4 to 1.2 eV deeper than measured."}, "notes": ["Charges from +3 to −1 were calculated, in a supercell of 48 atoms whose images lie 12.1 Å apart. There, at one mean-value k-point, away from Γ, VASP relaxed 15 defect structures with PBEsol, and then, with r²SCAN+rVV10, the best at each charge that the defect held. A relaxation stops, often at its first step in the second functional, once it is predicted to gain under 4 meV more in the first or 8 meV in the second, and that gain is counted. One that runs out of steps may have up to 50 meV left. The size correction (after Kumagai and Oba) uses a static permittivity of 8.6 to 8.7 by axis.", "VASP then ran DD-RSH-CAM on four of the defect's structures and on the perfect cell, with the atoms held. Those are the states that were stable in r²SCAN or might become so, and the hybrid hasn't tested any other charge. The valence-band top is the perfect cell's highest level, moved by r²SCAN's step from its k-point to the true top, and the gap of 3.0 eV is DD-RSH-CAM's by our DFT code. These values leave out spin–orbit coupling, which narrows the ground state's gap by 0.26 eV. DD-RSH-CAM's share of exact exchange falls from 100% at short range to 17% at long range, which is the inverse of the crystal's electronic permittivity, and is half way between at 0.4 Å.", "This Li has no valence electron left to give once the defect's charge is −1, so at +1 the further holes are on the host's atoms, some of which may have formed a new bond. Only the nearest neighbours are listed, so longer bonds may be left out.", "The remaining notes are on the crystal's structure and ground state.", "The gap in r²SCAN+rVV10 is typically 20 to 30% too narrow, by our tests.", "With spin–orbit coupling a gap in r²SCAN+rVV10 is usually too narrow, so it needn't be nearer the real one than the gap without."], "caution": "Some of these results are doubtful; see the notes after them.", "values": {"host_band_gap_eV": 2.99, "stable_charges": [1, -1], "further_charges_may_be_stable": true, "transition_levels": [{"charges": "+1/-1", "above_valence_band_eV": 0.55, "below_conduction_band_eV": 2.43}]}, "structure": {"cell": {"a": 6.471, "c": 12.977}, "sites": [["Mg", "4a", 0, 0, 0], ["Cd", "4b", 0, 0, 0.5], ["Te", "8d", 0.2441, 0.25, 0.125]], "relaxed_in": "r²SCAN+rVV10", "starting_structure": "a calculated one from the Materials Project"}, "ground_state": {"method": "r²SCAN+rVV10", "program": "our DFT code", "energy_above_hull_meV_per_atom": 3, "magnetic_order": "none"}, "notes_on_the_results": {"notes": ["As the Fermi level rises through the gap, the defect's charge goes from +1 to −1. (+1/−1) lies 0.55 eV above the valence-band top and 2.43 eV below the conduction-band bottom. It takes more than one electron at once (negative U), and there the charge 0 lies 0.15 eV higher.", "Counting from the valence-band top, the study from r²SCAN+rVV10's energies, in HSE06's gap of 2.5 eV, has (0/−1) at 0.42 eV. That puts (0/−1) 2.03 eV below HSE06's conduction-band bottom. That study's energy at a charge of 0 isn't plain r²SCAN's, whose self-interaction tends to spread a carrier. The trapped hole's energy is taken from its orbital, as calculated in the same structure without that carrier.", "At a charge of −1, it has 4 Te at 2.71 Å, where Mg had 4 Te at 2.78 Å. At a charge of +1, it has 4 Te at 2.61 to 2.79 Å, where Mg had 4 Te at 2.78 Å, and lies 0.5 Å off the site, and 2 Te atoms have moved 0.9 Å off their sites.", "With self-interaction taken out, the study in r²SCAN traps a hole 0.42 eV from the valence-band top, at a charge of 0. Methods can differ by half an eV or more on such a carrier, even on one structure.", "No starting structure put a second hole into the first one's distortion, so a state with two may lie lower than any here, which would deepen its level or add one."]}, "run_times": {"this_property": ["Our DFT code, r²SCAN DFPT permittivity and Born charges with their ground state (8 atoms, 75 k-points, further k-points of its own for the field's response): 31 s on 16 vCPUs (AMD EPYC).", "Our DFT code, RPA@r²SCAN dielectric matrix at one q-point with its ground state (8 atoms, 4 k-points, 1,134 empty bands, 150 eV screening cutoff): 51 s on 16 vCPUs (AMD EPYC).", "Our DFT code, DD-RSH-CAM single point (8 atoms, 32 k-points): 48 s on 16 vCPUs (AMD EPYC).", "Our DFT code, r²SCAN single point, 2 runs (8 atoms): 8 s (32 k-points) and 11 s (147 k-points) on 4 vCPUs (AMD EPYC).", "Our DFT code, r²SCAN single point with band energies, 3 runs (8 atoms): from 6 s (32 k-points, bands at 3 k-points) to 11 s (32 k-points, bands at 39 k-points) on 4 vCPUs (AMD EPYC), summing to 27 s.", "Our DFT code, HSE06 single point (8 atoms, 32 k-points): 25 s on 16 vCPUs (AMD EPYC).", "Our DFT code, r²SCAN DFPT Γ-point phonons, permittivity and Born charges with their ground state (8 atoms, 75 k-points, further k-points of its own for the field's response): 50 s on 16 vCPUs (AMD EPYC).", "pydefect, finite-size charge corrections, 24 runs: 2 to 3 s each on 4 vCPUs, summing to 50 s.", "Its runs, timed or not, include those on the perfect crystal, and the semilocal search for the defect's structures."]}}